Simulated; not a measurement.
{"material": "amorphous La₅₃Al₃₄Ta₁₃ oxide", "family": "amorphous high-κ oxides", "design": {"base": "La", "second": "Al", "second_percent": 34, "third": "Ta", "third_percent": 13, "fourth": null, "fourth_percent": 0, "nitrogen": 0}, "nominal_atomic_percent": {"Al": 12.93, "La": 20.15, "O": 61.98, "Ta": 4.94}, "method": "One cell of this glass, which learned potentials quenched from the melt and DFT then relaxed. One cell's values scatter about the glass's. Springs kept the hot anions from pairing. So fast a quench leaves more disorder than a real glass has, and the composition may really crystallise or unmix. VASP then calculated the cells in r²SCAN+rVV10 at one k-point, without spin. A cell counts as relaxed if no force is over 0.15 eV/Å. A learned potential proposes how the ions follow a strain or a field, and directions in which it slides are pinned. That can leave one cell's modulus a fifth too high. The moduli are Voigt's averages, an upper bound. Neighbours are counted within 1.32 times the cation's usual distance to its three nearest anions, and their means are over the cations. The mean bond length averages each kind of bond's median. The formation energy is from the elements' crystals and molecules, whose runs had their own cutoff and k-meshes, with no correction. The electrons' responses are plain r²SCAN's. The spectrum is of independent electrons on a finer mesh, with the empty bands raised by HSE06's shift. Tauc's line is fitted where α is 30,000 to 200,000 per cm, and no gap is given where it ends well below the cells' lowest transitions. The index is at 633 nm, from ε∞ in a finite field, with that spectrum's dispersion.", "check_against_measurements": {"summary": "Against measurements on dense films and bulk glasses of oxides and oxynitrides, this method's mean error, and its root-mean-square error in a change, were: density 1% low and 5% (45 cases); Young's modulus 18% low and 21% (29 cases); index 1% high and 3% (34 cases); dielectric constant κ 3% low and 37% (76 cases); Tauc gap 13% low and 23% (31 cases, and 1 with no value). Over amorphous materials of all sorts, they were 1% high and 2% for 50 bond lengths, and 1% high and 13% for 53 coordination numbers. No formation energy or thermal conductivity was compared.", "properties": {"density": {"bar": "met", "least_change_taken_as_resolved": "12%"}, "Young's modulus": {"bar": "missed, with an error in a change of 21% (23% among films), against a bar of 11% and 64% for predicting no change", "least_change_taken_as_resolved": "26%"}, "refractive index": {"bar": "missed, with an error in a change of 4.1% among films, against a bar of 3.5% and 19% for predicting no change", "least_change_taken_as_resolved": "7%"}, "dielectric constant κ": {"bar": "missed, with an error in a change of 37% (45% among films), against a bar of 15% and 90% for predicting no change", "least_change_taken_as_resolved": "57%"}, "Tauc gap": {"bar": "missed, with an error in a change of 23%, against a bar of 9% and 39% for predicting no change", "least_change_taken_as_resolved": "26%"}, "mean bond length": {"bar": "missed, with an error in a change of 2.7% among films, against a bar of 2% and 22% for predicting no change", "least_change_taken_as_resolved": "4%"}, "mean coordination number": {"bar": "missed, with an error in a change of 13% (15% among films), against a bar of 10% and 69% for predicting no change", "least_change_taken_as_resolved": "17%"}}}, "known_limit": "In the comparison with measurements, five of nine films with much La or Zr had a calculated κ of 1.6 to 1.8 times the measured one, though two of LaLuO₃ had a third too little. So a rise in κ that comes from adding either may not be real.", "atoms_in_the_cell": {"Al": 13, "La": 20, "O": 62, "Ta": 5}, "density_g_per_cm3": 5.511, "youngs_modulus_gpa": 77.728, "mean_coordination": 5.789, "mean_bond_length_angstrom": 2.243, "formation_energy_ev_per_atom": -3.468, "static_dielectric_constant": 16.935, "refractive_index": 1.916, "tauc_gap_ev": 5.365, "bulk_modulus_gpa": 79.501, "shear_modulus_gpa": 29.067, "electronic_dielectric_constant": 3.573, "hse06_gap_between_levels_at_gamma_ev": 5.014, "failures": [], "structure_from_the_learned_potential": {"cubic_cell_side_angstrom": 11.491, "positions_angstrom": {"Al": [[5.197, 1.113, 6.717], [6.702, 6.449, 7.142], [5.887, 8.604, 2.136], [5.627, 4.118, 5.413], [0.336, 2.092, 4.023], [0.323, 9.117, 9.795], [3.382, 2.701, 6.982], [1.308, 10.834, 3.418], [4.246, 11.07, 2.383], [6.861, 1.152, 4.17], [8.228, 5.441, 0.177], [0.311, 9.418, 1.344], [8.639, 8.598, 0.709]], "La": [[4.285, 5.177, 0.804], [11.143, 8.358, 4.741], [8.891, 8.124, 8.708], [9.574, 0.117, 2.529], [7.228, 2.73, 0.975], [4.378, 1.265, 10.748], [6.352, 3.994, 9.027], [11.38, 6.233, 11.164], [7.958, 0.106, 9.987], [2.972, 10.157, 7.09], [9.723, 0.341, 6.427], [10.135, 3.227, 8.973], [1.273, 1.782, 0.865], [3.101, 8.031, 4.045], [0.917, 5.08, 6.504], [7.034, 6.255, 3.481], [9.554, 3.788, 3.484], [6.759, 9.53, 5.651], [5.417, 8.849, 10.599], [3.906, 2.461, 3.387]], "O": [[9.346, 4.416, 10.769], [10.336, 1.891, 4.89], [0.606, 11.128, 1.721], [0.485, 4.762, 9.356], [6.102, 7.481, 8.416], [0.883, 8.679, 11.383], [10.983, 2.201, 2.403], [4.193, 7.974, 6.373], [5.543, 8.311, 3.827], [7.628, 8.566, 2.14], [2.373, 6.215, 7.909], [4.335, 5.408, 9.33], [0.783, 3.795, 4.374], [10.98, 7.681, 9.338], [2.295, 3.696, 2.115], [1.228, 6.378, 4.563], [1.301, 10.095, 8.703], [1.712, 1.11, 3.757], [3.405, 1.02, 6.432], [5.051, 9.907, 1.359], [4.886, 2.376, 7.972], [8.729, 1.549, 8.211], [3.425, 0.797, 1.416], [10.367, 6.977, 6.689], [8.086, 5.654, 7.928], [10.189, 4.221, 6.57], [3.006, 3.314, 10.619], [2.084, 0.68, 10.232], [8.376, 0.664, 0.657], [5.444, 0.509, 3.331], [5.015, 2.985, 1.253], [10.583, 10.477, 9.81], [5.625, 10.944, 10.04], [1.638, 9.038, 5.657], [2.802, 6.27, 2.434], [0.13, 1.206, 7.781], [10.047, 9.394, 1.371], [3.071, 10.345, 3.474], [5.463, 7.185, 1.191], [6.584, 2.125, 10.302], [7.92, 2.106, 3.167], [5.419, 4.599, 3.701], [7.573, 7.257, 5.885], [2.239, 5.864, 11.011], [7.509, 4.601, 5.375], [11.093, 1.651, 10.508], [9.011, 6.994, 0.073], [7.934, 11.347, 4.693], [11.358, 5.389, 2.018], [3.654, 8.46, 9.006], [2.173, 3.523, 7.861], [7.841, 9.199, 10.698], [11.171, 10.685, 4.324], [9.478, 6.097, 4.305], [6.051, 2.123, 5.466], [5.507, 10.925, 6.867], [5.413, 5.351, 6.817], [6.628, 4.954, 11.106], [8.16, 4.88, 1.874], [0.99, 8.825, 2.865], [3.835, 3.632, 5.573], [8.605, 9.799, 7.218]], "Ta": [[4.092, 7.006, 7.984], [1.39, 5.162, 3.0], [9.104, 5.681, 6.135], [2.43, 4.705, 9.526], [0.444, 0.36, 9.378]]}}, "structure_relaxed_by_dft": {"cubic_cell_side_angstrom": 11.483, "positions_angstrom": {"Al": [[5.192, 1.122, 6.71], [6.699, 6.442, 7.143], [5.894, 8.61, 2.13], [5.621, 4.127, 5.413], [0.344, 2.083, 4.02], [0.327, 9.094, 9.783], [3.372, 2.707, 6.978], [1.307, 10.8, 3.432], [4.248, 11.061, 2.387], [6.859, 1.153, 4.169], [8.209, 5.446, 0.168], [0.304, 9.407, 1.348], [8.635, 8.596, 0.703]], "La": [[4.268, 5.173, 0.807], [11.13, 8.354, 4.767], [8.893, 8.119, 8.688], [9.568, 0.122, 2.528], [7.231, 2.737, 0.989], [4.387, 1.27, 10.764], [6.365, 3.996, 9.047], [11.351, 6.222, 11.146], [7.948, 0.111, 9.981], [2.973, 10.158, 7.073], [9.707, 0.357, 6.415], [10.145, 3.207, 8.955], [1.286, 1.767, 0.867], [3.111, 8.014, 4.034], [0.908, 5.087, 6.514], [7.029, 6.258, 3.483], [9.566, 3.793, 3.489], [6.746, 9.523, 5.649], [5.417, 8.838, 10.588], [3.9, 2.464, 3.399]], "O": [[9.283, 4.403, 10.723], [10.326, 1.891, 4.87], [0.614, 11.113, 1.725], [0.468, 4.766, 9.341], [6.095, 7.478, 8.415], [0.853, 8.644, 11.381], [10.99, 2.205, 2.396], [4.176, 7.986, 6.354], [5.547, 8.311, 3.821], [7.634, 8.55, 2.142], [2.371, 6.208, 7.922], [4.325, 5.413, 9.334], [0.781, 3.791, 4.368], [10.973, 7.664, 9.314], [2.3, 3.684, 2.118], [1.245, 6.37, 4.573], [1.304, 10.068, 8.691], [1.713, 1.091, 3.764], [3.401, 1.026, 6.43], [5.063, 9.918, 1.353], [4.889, 2.392, 7.956], [8.708, 1.56, 8.193], [3.419, 0.792, 1.429], [10.383, 6.951, 6.688], [8.085, 5.646, 7.928], [10.182, 4.199, 6.56], [3.01, 3.297, 10.607], [2.106, 0.646, 10.224], [8.359, 0.666, 0.664], [5.437, 0.515, 3.337], [5.02, 2.979, 1.259], [10.58, 10.455, 9.798], [5.613, 10.942, 10.029], [1.635, 9.067, 5.633], [2.823, 6.263, 2.447], [0.129, 1.196, 7.77], [10.033, 9.401, 1.371], [3.078, 10.323, 3.469], [5.457, 7.203, 1.172], [6.603, 2.127, 10.298], [7.924, 2.112, 3.176], [5.409, 4.628, 3.698], [7.579, 7.264, 5.9], [2.207, 5.832, 11.03], [7.488, 4.605, 5.384], [11.092, 1.641, 10.503], [9.006, 6.992, 0.059], [7.924, 11.325, 4.679], [11.363, 5.397, 2.0], [3.654, 8.466, 9.002], [2.158, 3.517, 7.858], [7.836, 9.191, 10.682], [11.143, 10.677, 4.324], [9.464, 6.091, 4.304], [6.044, 2.132, 5.452], [5.5, 10.923, 6.858], [5.393, 5.363, 6.819], [6.596, 4.972, 11.112], [8.157, 4.885, 1.866], [0.984, 8.822, 2.872], [3.827, 3.639, 5.566], [8.634, 9.787, 7.182]], "Ta": [[4.098, 7.007, 7.971], [1.395, 5.157, 3.001], [9.095, 5.668, 6.142], [2.427, 4.701, 9.518], [0.454, 0.345, 9.371]]}}, "run_times": ["melt and quench on the learned potential PET-MAD-S 1.6 (with VASP's single points, to correct its pressure), 6 runs (100 atoms): 7,622 to 12,907 s each on 4 vCPUs (AMD EPYC).", "r²SCAN+rVV10 relaxation in VASP, 6 runs (100 atoms): 315 to 1,839 s each on 16 vCPUs (AMD EPYC, Intel Xeon).", "r²SCAN response to a field in VASP, 4 runs (100 atoms): 1,357 to 3,608 s each on 16 vCPUs (AMD EPYC, Intel Xeon).", "r²SCAN+rVV10 force constants in VASP, 4 runs (100 atoms): 641 to 1,979 s each on 16 vCPUs (AMD EPYC, Intel Xeon).", "r²SCAN+rVV10 elastic constants in VASP, 5 runs (100 atoms): 1,495 to 2,556 s each on 16 vCPUs (AMD EPYC, Intel Xeon).", "HSE06 levels in VASP, 4 runs (100 atoms): 283 to 1,109 s each on 16 vCPUs (AMD EPYC, Intel Xeon).", "r²SCAN optical spectrum in VASP, 4 runs (100 atoms): 872 to 987 s each on 16 vCPUs (AMD EPYC, Intel Xeon).", "r²SCAN+rVV10 elastic constants in VASP, with no result: 1,676 s on 16 vCPUs (AMD EPYC)."]}